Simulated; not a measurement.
{"formula": "Fe3Al2Si3O12", "space_group": "Fdd2", "property": "the elastic constants, and the bulk, shear and Young's moduli", "method": {"name": "small strains, starting from the crystal as relaxed in PBE", "program": "our DFT code", "run_in": "PBE", "as_run": ["Our DFT code strained the relaxed crystal, in PBE."], "in_general": "The cell is strained slightly along each independent direction, its atoms are relaxed, and the elastic constants are read from the stresses, in the ground state's own method and magnetic order. The moduli are Hill's means for a dense polycrystal at 0 K. They say how a perfect crystal gives at first, and nothing of when it yields or breaks. Our DFT code, VASP or ABINIT gives the forces and stresses, and our own scripts fit the constants to them. Outside our DFT code they also relax the atoms, and they correct VASP's stress for its cutoff."}, "notes": ["Our DFT code strained the relaxed crystal, in PBE."], "caution": "Some of these results are doubtful; see the notes after them.", "values": {"bulk_modulus_in_GPa": null, "shear_modulus_in_GPa": null, "Young's_modulus_in_GPa": null}, "structure": {"cell": {"a": 11.628, "b": 16.497, "c": 16.421}, "sites": [["Fe", "8a", 0, 0, 0], ["Fe", "8a", 0, 0, 0.4934], ["Fe", "16b", 0.1237, 0.0601, 0.3148], ["Fe", "16b", 0.1247, 0.44, 0.1846], ["Al", "16b", 0.1239, 0.1241, 0.6245], ["Al", "16b", 0.1247, 0.1251, 0.125], ["Si", "16b", 0.0005, 0.2499, 0.7505], ["Si", "16b", 0.1249, 0.061, 0.8137], ["Si", "16b", 0.1246, 0.1888, 0.4362], ["O", "16b", 0.0262, 0.0816, 0.8828], ["O", "16b", 0.0268, 0.4183, 0.6172], ["O", "16b", 0.0286, 0.1179, 0.4137], ["O", "16b", 0.0296, 0.382, 0.0858], ["O", "16b", 0.0727, 0.218, 0.0668], ["O", "16b", 0.0729, 0.2819, 0.4332], ["O", "16b", 0.0795, 0.0639, 0.7184], ["O", "16b", 0.0802, 0.4356, 0.7816], ["O", "16b", 0.089, 0.1765, 0.2263], ["O", "16b", 0.0901, 0.3232, 0.2739], ["O", "16b", 0.0931, 0.2242, 0.6783], ["O", "16b", 0.0934, 0.2745, 0.8225]], "relaxed_in": "PBE", "starting_structure": "a measured one from the Crystallography Open Database"}, "notes_on_the_results": {"notes": ["Stiffness: no reliable result. A strained cell lies 0.2 meV per atom lower than it would if its stress were linear in the strain, so the stresses give no reliable elastic constants. That can happen where a strain lets an open shell's orbitals or spins settle into another state, or where the crystal is near an instability.", "A linear fit to the stresses all the same gives, in GPa, C₁₁ = 267, C₁₂ = 100, C₁₃ = 98.0, C₂₂ = 268, C₂₃ = 103, C₃₃ = 251, C₄₄ = 79.8, C₅₅ = 67.0, C₆₆ = 74.0 (atoms relaxed under strains of about 1%, x along a and y in the plane of a and b). Hill's mean of those gives a bulk modulus of 154 GPa and a shear modulus of 76.3 GPa. These numbers may be far off, and don't count as results."], "on_the_method": {"caveats": ["Its ground state is ferrimagnetic by opposed spins, unequal in size or number, on sites that are all alike in the starting structure."]}}, "run_times": {"this_calculation": ["Our DFT code, PBE relaxation in a fixed cell for the elastic constants, 7 runs (80 atoms, 5×5×5 k-mesh, spin-polarised): from 19 min (6 steps) to 2.5 h (10 steps) on 16 vCPUs (AMD EPYC), summing to 11 h.", "Our DFT code, PBE relaxation in a fixed cell for the elastic constants, with its SCF unconverged (80 atoms, 5×5×5 k-mesh, spin-polarised): 42 min on 16 vCPUs (AMD EPYC).", "Our DFT code, PBE single point for the elastic constants (80 atoms, 5×5×5 k-mesh, spin-polarised): 8.0 min on 16 vCPUs (AMD EPYC).", "Together these used 192 vCPU-hours."]}}